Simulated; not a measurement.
{"material": "amorphous SiO₂/largely crystalline HfO₂ with an oxide layer of 75% Te and 25% Zr", "family": "dipole layers between amorphous silica and largely crystalline hafnia", "design": {"dopant": "Te", "codopant": "Zr", "share": 25}, "added_cations_1e14_per_cm2": {"Te": 5.44, "Zr": 1.81}, "method": "Learned potentials made this structure. NEP89 quenched the two films, and PET-MAD relaxed them, and then, with every mass set to 25 u, melted the middle of the stack at 5000 K, held it at 3200 K for 4.5 ps, cooled it to 1400 K in 9 ps and then to 100 K, and relaxed it. r²SCAN at 500 eV (PAW, Γ point, dipole correction) then relaxed it for up to 12 steps, towards 0.12 eV/Å. Atoms tagged 0 stayed where the potentials put them, and those tagged 2 moved as one body. The undoped stacks' and crystalline oxides' values were calculated beforehand in the DFT code, with the same PAW files. A threshold shift is the vacuum step of a blank, which is the same stack with a layer of HfO₂, less this stack's.", "check_against_measurements": "This method missed its check: for six elements, differences between mean shifts were 0.32 V off, where 0.25 was allowed and predicting no change gives 0.44. That supports a large change's direction, and not its size. The other quantities are unchecked. No measured shift was compared for Te. No measured shift was compared for Zr.", "limits": "There is no silicon channel, gate metal or fixed charge, and the layer was put at the interface by hand. The potentials have no explicit long-range electrostatics. PET-MAD's energies favour large dipoles more than r²SCAN's do, so it probably exaggerates differences between layers. The slab's free faces can set its gap. The melt's height is fixed by an assumed volume for each oxide, which the added thickness mostly repeats.", "note": "This is one small glass. Its step scatters from glass to glass by 0.6 to 1.2 V, depending on the layer, so only the mean of many is a prediction. A state's shares are as the DFT code divides it among the atoms, and another division would give other shares.", "zero_of_the_shifts": "The blank only adds HfO₂ to HfO₂, which should shift nothing, yet its vacuum step lies 0.26 ± 0.05 V from that of the stack with no layer, for an unknown cause. So the zero of these shifts is unsure by about that much, and those from the blank were mostly more negative than the measured ones.", "threshold_shift_of_all_cells_V": {"mean": -0.697, "standard_error": 0.067, "cells": 126, "mean_from_the_stack_with_no_layer": -0.439}, "r2SCAN": {"vacuum_step_hafnia_less_silica_eV": -0.729, "slab_gap_eV": 3.143, "highest_filled_state_shares": {"O": 0.75, "Si": 0.0, "Hf": 0.03, "Te": 0.2, "Zr": 0.02}, "lowest_empty_state_shares": {"O": 0.45, "Si": 0.02, "Hf": 0.03, "Te": 0.47, "Zr": 0.02}, "threshold_shift_V": -0.771, "largest_force_left_eV_per_angstrom": 0.102, "dopants": {"Te": {"effective_coordination_number": 3.32, "oxygen_bond_angstrom": 1.927, "share_of_its_oxygens_on_Si": 0.38, "share_of_its_oxygens_on_Hf": 0.48}, "Zr": {"effective_coordination_number": 5.33, "oxygen_bond_angstrom": 2.074, "share_of_its_oxygens_on_Si": 0.0, "share_of_its_oxygens_on_Hf": 0.82}}, "Si_O_Si_bridges": 43, "oxygens_on_one_Si": 10, "O_O_bonds": 0}, "structure_from_the_learned_potentials": {"cell_angstrom": [10.5, 10.5, 30.0], "elements": "O Si O O O O Si O O O Si O O O Si O O Si O Si O Si O O O Si O Si Si O Si Si O O O O Si O O O O O Si O O O O O Si Si Si Si O O O O O O O O Si O O Si Si Si O O Si O Si O O Hf O Hf Hf Hf Hf O Hf O Hf Hf O O Hf O Hf O Hf O Hf O O Hf O O O Hf O Hf O O O O O O O O O O Hf O O O O O O O O O O O Hf Hf Hf O Hf O O Hf O O O O Hf O Hf O Hf O O O O O O O O O Te O O O O O O Te Zr O Te O Te O Te O Zr Te", "tags": "010100001001101001000101011101000010001111011110110101011011111010010011112211221221121212112222111112212221122121222111122212211112121112222121111111111111111111111111", "positions_angstrom": [[2.121, 7.28, 5.285], [6.76, 8.793, 9.952], [10.264, 1.556, 8.02], [7.433, 3.607, 14.56], [2.691, 8.242, 7.775], [8.355, 8.876, 6.84], [4.831, 10.38, 6.169], [0.05, 10.174, 6.06], [5.507, 3.509, 12.895], [6.27, 8.581, 8.408], [0.687, 0.964, 6.797], [2.657, 6.917, 12.166], [1.449, 2.658, 10.002], [10.127, 7.461, 5.656], [2.881, 8.332, 12.935], [0.096, 8.623, 8.072], [5.405, 4.219, 6.435], [4.608, 4.986, 9.975], [1.073, 3.748, 7.625], [0.381, 2.865, 8.78], [3.674, 9.359, 5.591], [8.609, 3.541, 10.823], [3.021, 3.514, 5.762], [7.242, 7.419, 10.747], [0.8, 4.905, 5.301], [4.597, 2.802, 11.801], [3.065, 6.923, 16.633], [6.269, 4.556, 13.879], [0.868, 6.426, 5.869], [4.892, 3.426, 10.33], [1.425, 3.586, 6.05], [3.498, 0.993, 8.392], [4.831, 1.484, 5.695], [4.603, 10.494, 7.761], [7.911, 9.915, 10.211], [6.742, 6.724, 6.678], [9.913, 8.779, 6.61], [4.023, 2.496, 7.994], [3.358, 0.639, 9.926], [3.054, 5.37, 9.914], [8.419, 1.653, 15.528], [7.482, 4.696, 10.486], [6.857, 8.356, 6.922], [1.15, 4.905, 11.481], [1.398, 8.834, 13.474], [9.618, 3.575, 9.546], [5.217, 5.883, 11.169], [1.055, 6.288, 7.488], [2.026, 6.143, 10.901], [6.823, 5.938, 11.326], [1.317, 7.613, 8.378], [7.325, 2.722, 16.035], [0.813, 2.128, 5.647], [10.044, 4.049, 18.87], [2.126, 0.716, 7.539], [3.213, 9.521, 11.849], [7.565, 10.441, 12.826], [6.137, 9.443, 5.926], [8.174, 1.951, 11.058], [1.298, 7.242, 9.954], [4.259, 10.422, 11.046], [9.146, 4.104, 12.247], [5.416, 5.035, 15.107], [5.452, 5.758, 7.048], [8.357, 0.357, 11.489], [3.242, 7.932, 6.257], [4.287, 6.706, 6.442], [5.413, 9.404, 10.621], [4.372, 2.923, 6.451], [5.309, 5.519, 8.655], [1.556, 3.324, 11.5], [7.03, 5.668, 12.925], [4.166, 2.554, 20.659], [9.301, 5.053, 17.152], [2.58, 3.448, 22.694], [4.331, 4.863, 23.18], [2.105, 7.115, 20.819], [4.514, 4.072, 16.704], [4.33, 10.11, 23.193], [6.085, 5.975, 22.899], [5.862, 8.654, 20.551], [9.579, 3.445, 22.698], [0.83, 4.86, 23.18], [2.506, 1.439, 20.764], [0.276, 7.892, 20.384], [2.58, 0.723, 22.897], [8.18, 0.444, 19.371], [4.329, 8.736, 24.665], [9.555, 0.158, 16.512], [7.826, 3.487, 24.652], [4.04, 7.102, 18.423], [8.673, 6.306, 15.637], [9.581, 2.194, 24.281], [2.58, 8.697, 22.709], [4.327, 3.491, 24.65], [0.831, 10.108, 23.193], [7.86, 3.715, 17.166], [1.222, 10.329, 21.105], [3.046, 3.108, 12.083], [9.13, 6.583, 20.405], [2.426, 8.301, 19.146], [7.832, 4.86, 23.183], [0.83, 6.295, 24.71], [7.46, 7.553, 20.574], [4.331, 1.052, 24.71], [6.077, 3.45, 22.695], [6.078, 8.698, 22.71], [1.212, 2.899, 20.498], [8.958, 6.4, 18.483], [0.831, 1.05, 24.711], [0.833, 3.489, 24.65], [7.612, 2.319, 20.336], [2.581, 7.442, 24.289], [5.934, 0.744, 19.139], [7.836, 6.294, 24.713], [9.58, 0.717, 22.902], [6.082, 0.723, 22.899], [0.198, 0.67, 14.561], [5.045, 5.454, 17.926], [0.66, 2.503, 12.558], [0.779, 5.452, 21.043], [9.582, 5.973, 22.895], [9.578, 8.694, 22.708], [4.33, 6.296, 24.709], [5.81, 1.595, 20.919], [7.829, 10.108, 23.195], [6.081, 2.198, 24.28], [9.185, 8.993, 15.387], [1.589, 4.235, 19.015], [7.377, 10.172, 21.05], [1.081, 9.902, 16.998], [2.581, 2.199, 24.279], [2.969, 3.339, 17.907], [2.579, 5.975, 22.894], [10.187, 4.104, 14.989], [2.765, 5.76, 19.451], [9.475, 3.125, 20.552], [7.831, 1.049, 24.715], [9.582, 7.441, 24.289], [0.831, 8.736, 24.665], [6.082, 7.444, 24.29], [6.047, 10.191, 15.315], [7.826, 8.735, 24.666], [4.343, 7.347, 20.608], [4.086, 8.282, 13.984], [2.193, 0.796, 18.893], [9.956, 10.485, 11.777], [5.761, 2.408, 16.4], [6.875, 7.921, 14.147], [0.908, 5.306, 17.172], [0.977, 0.242, 12.95], [2.902, 4.369, 15.409], [5.485, 8.604, 18.442], [8.296, 4.838, 21.052], [4.474, 10.357, 21.144], [7.688, 0.381, 17.413], [3.746, 0.047, 16.962], [5.872, 9.469, 13.653], [5.61, 10.411, 17.331], [9.852, 1.25, 19.907], [1.877, 5.894, 15.622], [9.47, 9.588, 18.444], [2.033, 1.1, 16.937], [0.16, 1.734, 17.194], [9.442, 2.893, 13.819], [4.87, 1.192, 11.87], [0.822, 9.6, 19.218], [8.78, 7.575, 14.302]]}, "structure_after_r2SCAN": {"cell_angstrom": [10.5, 10.5, 30.0], "elements": "O Si O O O O Si O O O Si O O O Si O O Si O Si O Si O O O Si O Si Si O Si Si O O O O Si O O O O O Si O O O O O Si Si Si Si O O O O O O O O Si O O Si Si Si O O Si O Si O O Hf O Hf Hf Hf Hf O Hf O Hf Hf O O Hf O Hf O Hf O Hf O O Hf O O O Hf O Hf O O O O O O O O O O Hf O O O O O O O O O O O Hf Hf Hf O Hf O O Hf O O O O Hf O Hf O Hf O O O O O O O O O Te O O O O O O Te Zr O Te O Te O Te O Zr Te", "tags": "010100001001101001000101011101000010001111011110110101011011111010010011112211221221121212112222111112212221122121222111122212211112121112222121111111111111111111111111", "positions_angstrom": [[2.121, 7.28, 5.285], [6.728, 8.839, 9.962], [10.264, 1.556, 8.02], [7.411, 3.78, 14.582], [2.691, 8.242, 7.775], [8.355, 8.876, 6.84], [4.831, 10.38, 6.169], [0.05, 10.174, 6.06], [5.492, 3.577, 12.91], [6.27, 8.581, 8.408], [0.687, 0.964, 6.797], [2.614, 6.983, 12.177], [1.466, 2.684, 9.985], [10.127, 7.461, 5.656], [2.785, 8.405, 12.952], [0.096, 8.623, 8.072], [5.405, 4.219, 6.435], [4.6, 5.032, 9.986], [1.073, 3.748, 7.625], [0.381, 2.865, 8.78], [3.674, 9.359, 5.591], [8.593, 3.577, 10.837], [3.021, 3.514, 5.762], [7.246, 7.471, 10.73], [0.8, 4.905, 5.301], [4.582, 2.851, 11.82], [2.866, 7.495, 16.784], [6.234, 4.676, 13.863], [0.868, 6.426, 5.869], [4.87, 3.474, 10.349], [1.425, 3.586, 6.05], [3.498, 0.993, 8.392], [4.831, 1.484, 5.695], [4.603, 10.494, 7.761], [7.843, 9.994, 10.227], [6.742, 6.724, 6.678], [9.913, 8.779, 6.61], [4.023, 2.496, 7.994], [3.344, 0.645, 9.921], [3.053, 5.434, 9.922], [8.362, 1.856, 15.528], [7.477, 4.742, 10.47], [6.857, 8.356, 6.922], [1.145, 4.928, 11.471], [1.295, 8.889, 13.461], [9.611, 3.56, 9.558], [5.219, 5.945, 11.157], [1.055, 6.288, 7.488], [2.011, 6.179, 10.917], [6.829, 5.994, 11.306], [1.317, 7.613, 8.378], [7.273, 2.923, 16.087], [0.813, 2.128, 5.647], [9.99, 4.376, 18.942], [2.126, 0.716, 7.539], [3.178, 9.594, 11.895], [7.472, 10.436, 12.854], [6.137, 9.443, 5.926], [8.119, 2.005, 11.114], [1.279, 7.263, 9.952], [4.237, 10.457, 11.067], [9.121, 4.191, 12.241], [5.377, 5.186, 15.074], [5.452, 5.758, 7.048], [8.276, 0.404, 11.54], [3.242, 7.932, 6.257], [4.287, 6.706, 6.442], [5.363, 9.406, 10.635], [4.372, 2.923, 6.451], [5.309, 5.519, 8.655], [1.542, 3.344, 11.494], [7.014, 5.767, 12.909], [4.094, 2.938, 20.746], [9.223, 5.333, 17.24], [2.507, 3.828, 22.776], [4.257, 5.242, 23.262], [2.025, 7.485, 20.912], [4.443, 4.393, 16.734], [4.256, 10.49, 23.275], [6.011, 6.354, 22.981], [5.804, 9.009, 20.642], [9.506, 3.824, 22.78], [0.756, 5.24, 23.262], [2.457, 1.786, 20.835], [0.185, 8.246, 20.44], [2.506, 1.102, 22.979], [8.096, 0.844, 19.44], [4.256, 9.116, 24.747], [9.462, 0.394, 16.573], [7.753, 3.867, 24.734], [3.945, 7.521, 18.518], [8.681, 6.496, 15.616], [9.508, 2.574, 24.364], [2.506, 9.076, 22.792], [4.253, 3.87, 24.732], [0.758, 10.488, 23.275], [7.806, 3.957, 17.186], [1.146, 10.705, 21.194], [3.025, 3.135, 12.108], [9.051, 6.919, 20.435], [2.351, 8.712, 19.278], [7.759, 5.24, 23.265], [0.756, 6.674, 24.792], [7.399, 7.906, 20.668], [4.257, 1.431, 24.792], [6.004, 3.83, 22.778], [6.004, 9.078, 22.792], [1.169, 3.263, 20.573], [8.818, 6.708, 18.512], [0.757, 1.43, 24.794], [0.76, 3.869, 24.732], [7.562, 2.693, 20.443], [2.507, 7.821, 24.371], [5.862, 1.164, 19.197], [7.762, 6.674, 24.795], [9.506, 1.097, 22.984], [6.009, 1.102, 22.981], [0.12, 0.75, 14.594], [4.875, 5.866, 17.86], [0.598, 2.515, 12.5], [0.7, 5.82, 21.115], [9.508, 6.352, 22.977], [9.505, 9.074, 22.79], [4.257, 6.675, 24.791], [5.743, 1.98, 20.997], [7.755, 10.488, 23.277], [6.007, 2.578, 24.362], [8.976, 9.191, 15.535], [1.541, 4.602, 19.084], [7.285, 10.555, 21.11], [1.004, 10.208, 17.111], [2.508, 2.579, 24.361], [2.886, 3.68, 17.952], [2.506, 6.354, 22.976], [10.167, 4.265, 14.984], [2.682, 6.154, 19.514], [9.431, 3.474, 20.65], [7.757, 1.429, 24.797], [9.508, 7.82, 24.371], [0.757, 9.116, 24.747], [6.009, 7.823, 24.373], [5.928, 10.271, 15.419], [7.752, 9.114, 24.748], [4.267, 7.714, 20.695], [3.953, 8.361, 14.056], [2.079, 1.181, 18.955], [9.868, 10.528, 11.849], [5.696, 2.646, 16.43], [6.747, 8.006, 14.264], [0.82, 5.698, 17.256], [0.892, 0.345, 12.983], [2.862, 4.937, 15.546], [5.405, 9.003, 18.552], [8.245, 5.199, 21.12], [4.402, 10.748, 21.223], [7.609, 0.791, 17.473], [3.667, 0.46, 17.06], [5.732, 9.536, 13.768], [5.526, 10.803, 17.396], [9.788, 1.588, 19.996], [1.783, 6.408, 15.76], [9.345, 9.928, 18.531], [1.906, 1.432, 17.01], [0.012, 2.01, 17.236], [9.38, 3.056, 13.876], [4.861, 1.24, 11.86], [0.705, 9.97, 19.323], [8.672, 7.831, 14.356]]}, "run_times": ["melt and quench of 2 cells with the learned potential PET-MAD, 64 runs (168 atoms): 2,189 to 7,628 s each on 4 vCPUs (AMD EPYC, Intel Xeon).", "r²SCAN relaxation, 128 runs (168 atoms): 124 to 956 s each on 16 vCPUs (AMD EPYC, Intel Xeon).", "HSE06 single point, 3 runs (168 atoms): 392 to 545 s each on 16 vCPUs (AMD EPYC)."]}